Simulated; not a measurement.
{"formula": "NiPdPtAl", "space_group": "I-4m2", "property": "a calculation that gave no result", "of": {"calculation": "magnetocrystalline anisotropy", "settings": {"functional": "r2SCAN", "self-consistent": false}}, "method": {"name": "magnetocrystalline anisotropy, for the crystal as relaxed in r²SCAN", "program": "dft"}, "notes": ["The remaining notes are on the crystal's structure and ground state.", "r²SCAN can give a metal moments that are too large, or that the real one lacks, and can choose the wrong order."], "caution": "The crystal's structure or ground state is in some doubt; see the notes after the results.", "structure": {"cell": {"a": 4.337, "c": 5.739}, "sites": [["Ni", "2a", 0, 0, 0], ["Pd", "2c", 0, 0.5, 0.25], ["Pt", "2d", 0, 0.5, 0.75], ["Al", "2b", 0, 0, 0.5]], "relaxed_in": "r²SCAN", "starting_structure": "a calculated one from the Alexandria database"}, "ground_state": {"method": "r²SCAN", "program": "dft", "energy_above_hull_meV_per_atom": 66, "magnetic_order": "ferromagnetic", "kind_of_order_is_decided_in_this_method": false}, "notes_on_the_results": {"notes": ["The anisotropy is not settled, since the spins' response to spin–orbit coupling comes out unstable. An unstable response may be the method's fault, or the calculated collinear order may be no minimum.", "The remaining notes are on the crystal's structure and ground state.", "The crystal's relaxation began in space group F-43m with 4 atoms in the primitive cell, and didn't keep that symmetry.", "The magnetic order is undecided, since the lowest states are too close to rank with confidence."]}, "run_times": {"this_calculation": ["r²SCAN single point with force-theorem magnetic anisotropy, stopped by an error, 3 runs (16 atoms, 225 k-points, spin-polarised): 5.0 to 7.5 min each on 16 vCPUs (Intel Xeon), summing to 19 min."]}}